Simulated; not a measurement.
{"formula": "CdSO4", "space_group": "Pmn2_1", "property": "band gap under pressure", "method": {"name": "r²SCAN, from cells of slightly less and more volume with the shape and atoms relaxed, at 0 K", "program": "dft", "known_error": "In our tests of r²SCAN on nine mostly stiff crystals without moments, the gap's dE/d ln V was on average 1.0 eV from the measured one and its dE/dP 7 meV per GPa, though a soft crystal's error per GPa can be many times that."}, "notes": ["The remaining notes are on the crystal's structure and ground state.", "The gap in r²SCAN is typically 20 to 30% too narrow, by our tests."], "structure": {"cell": {"a": 6.578, "b": 4.712, "c": 4.741}, "sites": [["Cd", "2a", 0, 0.1389, 0], ["S", "2a", 0, 0.666, 0.478], ["O", "2a", 0, 0.3593, 0.4181], ["O", "2a", 0, 0.7005, 0.7879], ["O", "4b", 0.1796, 0.8066, 0.3478]], "relaxed_in": "r²SCAN", "starting_structure": "a measured one from the Crystallography Open Database"}, "values": {"gap_slope_with_pressure_meV_per_GPa": 53.8, "gap_slope_with_log_volume_eV": -3.41, "least_direct_gap_slope_with_log_volume_eV": -5.95, "hydrostatic_bulk_modulus_GPa": 63.3}, "ground_state": {"method": "r²SCAN", "program": "dft", "energy_above_hull_meV_per_atom": 0, "band_gap_eV": 4.0, "magnetic_order": "none"}, "notes_on_the_results": {"notes": ["With 2% less and more volume (steps of 0.02 in ln V), and the shape and atoms relaxed, the pressure changes by +1.39 and −1.14 GPa, which is a bulk modulus of 63.3 GPa. Each 1% of volume changes a by 0.00%, b by 0.52% and c by 0.49%.", "The r²SCAN gap changes by +72 meV when squeezed and by −64 meV when stretched, so dE/d ln V is −3.41 eV and dE/dP is 53.8 meV per GPa.", "The least direct gap changes by +124 meV when squeezed and by −114 meV when stretched, so its dE/d ln V is −5.95 eV and its dE/dP is 94.0 meV per GPa."]}, "run_times": {"this_property": ["r²SCAN relaxation in a fixed cell, 8 runs (12 atoms, 240 k-points): from 6 s (2 steps) to 33 s (5 steps) on 16 vCPUs, summing to 2.0 min.", "r²SCAN single point with band energies, 3 runs (12 atoms, 72 k-points, bands at 53 k-points): 25 s each on 4 vCPUs (Intel Xeon), summing to 75 s.", "Together these used 37 vCPU-minutes."]}}